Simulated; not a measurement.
{"formula": "YNbO4", "space_group": "I4_1/a", "property": "relaxed structure and formation energy", "method": {"name": "r²SCAN", "program": "our DFT code", "known_error": "On oxides and halides in our tests, it missed measured formation enthalpies by 0.07 eV per atom and volumes by 1% on average. Its competing phases and elements may have used any of our builds. Put on one zero, their energies agreed within 0.13 meV per atom in nine of ten, but about one magnetic run in fifty ended in another state."}, "notes": ["A learned potential took the relaxation's first steps, and DFT finished it. No distortion of lower symmetry was looked for, except any that an order of spins or orbitals brings, so the crystal may be unstable against one.", "The hull is built from a list of measured and predicted phases of these elements, in the same method. Most of those were relaxed by a learned potential and then loosely by DFT, which in a few left the potential's cell as it was.", "In our tests the cohesive energies of 22 transition metals missed by 0.4 eV per atom on average, and a compound carries its elements' errors in proportion.", "The formation energy is relative to hcp Y (ferromagnetic in r²SCAN, unlike the real metal; the moments lower that metal by about 40 meV per Y atom), bcc Nb and O₂ molecules.", "In a wide-gap oxide of Ti, V, Nb, Ta, Mo or W, the gap in r²SCAN is typically 0 to 15% below the measured edge of absorption, by our tests."], "caution": "Some of these results are doubtful; see the notes after them.", "structure": {"origin_choice": 2, "cell": {"a": 5.198, "c": 10.983}, "sites": [["Y", "4a", 0, 0.25, 0.125], ["Nb", "4b", 0, 0.25, 0.625], ["O", "16f", 0.1774, 0, 0.2853]], "relaxed_in": "r²SCAN", "before_relaxation": {"source": "a calculated one from the Materials Project", "space_group": "I4_1/a", "origin_choice": 2, "cell": {"a": 5.217, "c": 10.991}, "sites": [["Y", "4a", 0, 0.25, 0.125], ["Nb", "4b", 0, 0.25, 0.625], ["O", "16f", 0.1805, 0.0007, 0.2841]]}}, "values": {"formation_energy_eV_per_atom": -3.46, "energy_above_hull_meV_per_atom": 0, "cohesive_energy_eV_per_atom": 7.11, "band_gap_eV": 4.36, "gap_is_direct": false, "least_direct_gap_eV": 4.52, "density_g_per_cm3": 5.5, "volume_Å3_per_atom": 12.36, "magnetic_order": "none", "dimensions_of_bonding": 3, "is_polar": false, "nearest_neighbours_Å": {"Nb–O": 1.87, "Y–O": 2.34}, "neighbours": {"Y": "8 O (4 at 2.34 and 4 at 2.37 Å) [YO₈ triangular dodecahedron]", "Nb": "4 O at 1.87 Å [NbO₄ tetrahedron, angles 106 to 117°]", "O": "1 Nb at 1.87 Å and 2 Y at 2.34 and 2.37 Å"}, "shortest_distances_of_other_pairs_Å": {"Y–Nb": 3.68, "Y–Y": 3.78, "Nb–Nb": 3.78}, "lowest_mixture_of_other_formulas": [{"formula": "Y3NbO7", "space_group": "C222_1", "share_of_atoms": 0.611, "formation_energy_eV_per_atom": -3.644, "structure_is_by_analogy": true}, {"formula": "Nb2O5", "space_group": "C2/c", "share_of_atoms": 0.389, "formation_energy_eV_per_atom": -2.889, "structure_is_from": "the Materials Project"}], "energy_above_that_mixture_meV_per_atom": -110}, "measured": ["Measured at an unlisted temperature, in space group C2/c: a = 7.037 Å, b = 10.945 Å, c = 5.072 Å and β = 131.37° (Kristallografiya 26, 67, 1981; COD 1530910). The relaxed volume is 1.2% larger. The relaxed crystal is more symmetric than the measured one: its cell's shape differs by strains of up to 4.6%, and its atoms are displaced by up to 0.21 Å.", "The measured optical gap is 4.4 eV, at an unstated temperature, from Tauc plots of transmittance, on a single crystal, for the crystal whose published structure has space group C2/c (Zhou et al., 2024).", "Measured on YNbO4 (C2/c): band gap 4.1 eV (powder, absorption edge and luminescence excitation).", "Measured on YNbO4 (monoclinic fergusonite, C2/c): band gap 4.55 eV (powder, UV-vis diffuse reflectance).", "Measured on YNbO4 (monoclinic fergusonite, C2/c): band gap 4.56 eV (powder, 300 K, diffuse reflectance).", "Measured: density 5.7 g/cm³ (fergusonite, tetragonal, natural mineral).", "Measured on YNbO4 (C2/c): optical gap 4.1 eV (absorbance spectrum).", "Measured on YNbO4 (C2/c): volume 12.36 Å³/atom (diffraction).", "Measured on YNbO4 (C2/c): volume 12.22 Å³/atom (diffraction)."], "repeats": [{"of": "relaxation and ground state", "report": ["VASP relaxed YNbO₄ again in r²SCAN, from our DFT code's structure but with its own starting spins, with VASP's own PAW files and energies of the elements. Our DFT code's values are in brackets.", "It has space group I4_1/a, with a = 5.200 Å (5.198 Å), c = 10.987 Å (10.983 Å), and no atom shifted by more than 0.001 Å within the cell.", "Formation energy: −3.467 eV per atom (−3.460).", "Volume: 12.38 Å³ per atom (12.36).", "Gap: 4.35 eV (4.36)."], "run_times": {"this_calculation": ["The learned potential PET-OMat, finite-difference Hessian to precondition DFT's relaxation (12 atoms): 11 s on 4 vCPUs (AMD EPYC)."]}}], "notes_on_the_results": {"notes": ["Through its 8 O, Y shares edges with 4 Y, and corners with 8 Nb. Through its 4 O, Nb shares corners with 8 Y.", "Another structure of this formula, a measured one (COD 1530910) in space group C2/c, lies 3 meV per atom below the crystal, which counts as a tie, and has nearly the same volume.", "The relaxed crystal is itself among the listed phases, one from the Materials Project, and the Materials Project or the COD lists a sample in its space group.", "No moments survive from a start with parallel spins.", "The band gap is indirect, from the zone-boundary point k = (0, 0, 1) to a point near k = (0.55, 0.42, 0.07). The least direct gap lies at a point near k = (0, 0, 0.88). Here k is in the reciprocal axes of the conventional cell."]}, "run_times": {"relaxation_and_ground_state": ["Our DFT code, r²SCAN single point, 2 runs (12 atoms): 4 s (245 k-points) and 5 s (75 k-points, spin-polarised) on 4 vCPUs (AMD EPYC).", "Our DFT code, r²SCAN relaxation (12 atoms, 75 k-points, 5 steps): 4 s on 4 vCPUs (AMD EPYC).", "Our DFT code, r²SCAN single point with band energies, 3 runs (12 atoms, 75 k-points): from 3 s (bands at 18 k-points) to 6 s (bands at 82 k-points) on 4 vCPUs (AMD EPYC), summing to 13 s.", "Together these used 1.7 vCPU-minutes."]}}